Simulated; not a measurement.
{"formula": "C8H28Cl8N4O2Sn", "space_group": "P-1", "property": "orbital make-up of the electronic states", "method": {"name": "r²SCAN+rVV10, with Löwdin's projections of the states", "program": "our DFT code", "known_error": "In our tests on 61 crystals, our DFT code and VASP agreed within 0.05 eV on a centre and 1 point on a share nine times in ten, but another choice of orbitals often changes a share by 10 to 60% of itself, and typically moves a centre by 0.1 eV, or by 0.3 for an early metal's d and 0.7 for a metal's p."}, "notes": ["Our DFT code projects the states on free atoms' orbitals, made orthogonal by Löwdin's method, and our own script averages over energy, so counts and shares are approximate.", "A shell's centre is the mean energy of the middle 80% of its filled states, over all its element's atoms, and its marks are the means around their 10% and 90% points. Its count includes its share of the bonds, so a formally empty shell has one too.", "Energies are from the valence-band top, and states are counted down to −12 eV, or −17 for Sn 5s. A shell may have gaps between its marks, so its centre is a mean and needn't be a level. Weight in a distant band can pull a mark far out, and the centre too.", "The shares of the highest filled and the lowest empty state are means over any states that are degenerate with them. Those within 0.3 eV can differ, since a flatter band nearby can outweigh that state.", "The rest of the states lies in shells that aren't named, such as most elements' outer s, or in no orbital, as between the atoms.", "These states are calculated without spin–orbit coupling, which would split Sn 5p.", "The remaining notes are on the crystal's structure and ground state.", "In a crystal of molecules, the gap in r²SCAN+rVV10 was typically 35 to 45% narrower than by G₀W₀ in our tests."], "caution": "Some of these results are doubtful; see the notes after them.", "values": {"filled_shells": {"N 2p": {"electrons_per_atom": 3.6, "centre_eV": -6.99, "lower_mark_eV": -10.2, "upper_mark_eV": -3.5}, "H 1s": {"electrons_per_atom": 0.6, "centre_eV": -5.54, "lower_mark_eV": -9.6, "upper_mark_eV": -3.0}, "Sn 5s": {"electrons_per_atom": 1.1, "centre_eV": -7.6, "lower_mark_eV": -14.3, "upper_mark_eV": -5.7}, "Sn 5p": {"electrons_per_atom": 1.1, "centre_eV": -2.87, "lower_mark_eV": -3.2, "upper_mark_eV": -2.6}, "C 2p": {"electrons_per_atom": 2.9, "centre_eV": -5.04, "lower_mark_eV": -8.6, "upper_mark_eV": -2.9}, "O 2p": {"electrons_per_atom": 5.0, "centre_eV": -3.23, "lower_mark_eV": -6.7, "upper_mark_eV": -0.8}, "Cl 3p": {"electrons_per_atom": 5.5, "centre_eV": -0.88, "lower_mark_eV": -2.8, "upper_mark_eV": -0.2}}, "shares_within_0.3_eV_of_the_valence_band_top_percent": {"Cl 3p": 94, "O 2p": 3, "C 2p": 1, "N 2p": 1, "H 1s": 1, "the rest": 1}, "shares_within_0.3_eV_of_the_conduction_band_bottom_percent": {"Cl 3p": 49, "Sn 5s": 43, "H 1s": 1, "the rest": 7}, "shares_of_the_highest_filled_state_percent": {"Cl 3p": 97, "O 2p": 2}, "shares_of_the_lowest_empty_state_percent": {"Cl 3p": 47, "Sn 5s": 43, "H 1s": 1, "the rest": 8}}, "structure": {"cell": {"a": 6.899, "b": 7.24, "c": 11.872, "alpha": 94.05, "beta": 100.26, "gamma": 116.38}, "sites": [["N", "2i", 0.2239, 0.1121, 0.5756], ["N", "2i", 0.2961, 0.6218, 0.1601], ["H", "2i", 0.0328, 0.9003, 0.348], ["H", "2i", 0.0715, 0.926, 0.6958], ["H", "2i", 0.1204, 0.5941, 0.395], ["H", "2i", 0.1082, 0.5776, 0.6764], ["H", "2i", 0.0996, 0.3004, 0.4975], ["H", "2i", 0.1654, 0.546, 0.1998], ["H", "2i", 0.2416, 0.6791, 0.091], ["H", "2i", 0.2846, 0.0081, 0.5529], ["H", "2i", 0.3015, 0.2673, 0.4347], ["H", "2i", 0.3406, 0.5158, 0.1265], ["H", "2i", 0.3306, 0.3739, 0.7046], ["H", "2i", 0.4025, 0.1027, 0.8024], ["H", "2i", 0.4146, 0.8852, 0.2871], ["H", "2i", 0.4763, 0.6103, 0.3808], ["Sn", "1a", 0, 0, 0], ["C", "2i", 0.0232, 0.9898, 0.6218], ["C", "2i", 0.1553, 0.189, 0.4697], ["C", "2i", 0.4053, 0.2887, 0.6654], ["C", "2i", 0.4835, 0.7968, 0.2457], ["O", "2i", 0.0309, 0.5346, 0.3152], ["Cl", "2i", 0.1955, 0.3062, 0.9118], ["Cl", "2i", 0.1992, 0.8249, 0.9284], ["Cl", "2i", 0.2951, 0.1642, 0.1783], ["Cl", "2i", 0.3348, 0.7467, 0.5561]], "relaxed_in": "r²SCAN+rVV10", "starting_structure": "a measured one from the Crystallography Open Database"}, "ground_state": {"method": "r²SCAN+rVV10", "program": "our DFT code", "energy_above_hull_meV_per_atom": 93, "magnetic_order": "none"}, "notes_on_the_results": {"notes": ["What a shell has below the lowest energy that is counted, as in the 2s bands of N, O and F, is left out, so its count can be short. That limit may run through a band here, so the marks and centres of N 2p may depend on it.", "The remaining notes are on the crystal's structure and ground state.", "Its volume ends 5% smaller than in the measured structure from which it began. The calculation leaves out thermal and zero-point expansion."]}, "run_times": {"this_property": ["Our DFT code, r²SCAN+rVV10 single point with density of states (51 atoms, 48 k-points, 405-point k-mesh for the density of states): 99 s on 16 vCPUs (AMD EPYC)."]}}